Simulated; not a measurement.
{"property": "core-level binding energies and their shifts (XPS)", "surface": "bare C54-TiSi₂(001)", "species": "SiF4 (silicon tetrafluoride), adsorbed whole. 2 of its F are each bonded to 1 Ti of the surface; its Si is bonded to 1 Si of the surface. Within the slab 2 Si–Si and 2 Si–Ti bonds opened and 1 Si–Ti and 1 Si–Si bonds formed.", "structure_from": "r²SCAN+rVV10 in our DFT code relaxed it, after a search with a learned potential. It's the lowest structure found in which the adsorbate stays whole, and its reactions, which may lead lower, weren't searched for. In that functional it lies at -1.41 eV from the clean slab and the free adsorbate.", "series": ["Core levels after adsorption of the compounds SiX4 on bare C54-TiSi₂(001), changing the ligands", "Core levels after adsorption of the compounds MF4 on bare C54-TiSi₂(001), changing the central atom M", "Core levels after adsorption of SiF4 on bare silicides and aluminides, changing the compound"], "slab": "The slab was cut from the bulk crystal, with 4 atomic layers. The lowest 2 are held at the bulk's places. Here its cell has 32 Ti, 65 Si and 4 F in all, on 1.57 nm², which makes 0.64 of the added species per nm². This four-layer slab takes a slight (2×1) distortion, which is calculated and not a measured one. The clean face is metastable, as a rearranged form of a slab of 96 atoms lies about 1.1 eV lower in r²SCAN+rVV10.", "definition": "A binding energy is the energy that takes one electron out of that atom's core shell, with the other electrons relaxed and the nuclei held, as in the main line of an X-ray photoelectron spectrum (XPS). It counts from the Fermi level. For a shift from a gas, the clean face's work function is added. A shift is this line less the other, so that a positive one is a higher binding energy. Its initial-state part is the change in the depth of the shell's Kohn–Sham level without a hole, and its final-state part is the rest, which is negative where the hole is better screened. Satellites, multiplets and vibrations are left out.", "method": "Plane-wave PAW DFT in VASP 6.6.1, in r²SCAN, RPBE and PBEsol, all on that one structure, with a cutoff of 450 eV, real-space projectors, Gaussian smearing of 0.15 eV, a Γ-centred 3×3 mesh, and the Coulomb kernel cut off across the vacuum. The PAW files are Ti_sv, Si_GW and F. Each energy is the difference of two self-consistent total energies, with and without the hole (ΔSCF). The hole is spherical and has no spin, and the rest of the core is frozen. The runs have no spin. The electron goes to the Fermi level. Our own classical correction, for a charge and its mirror image with the calculated dipole, takes out the repulsion of the hole's periodic images. Charges are Bader's, from critic2, and count the hole's own. They're only a rough guide to a shift, since a hole makes its atom's basin swell, and the border between two atoms of one element moves easily. So a species' gain of Bader electrons overstates what the hole draws from the slab, most of all where its atom is bonded to the surface. A bond here is a distance within about 0.4 Å of the sum of two covalent radii.", "scale": "The calculation gives only differences, so each functional is made to match one measured line of each element, which no shift depends on: Si 2p3/2 at 107.1 eV in SiH4 gas (our estimate from the 107.3 eV that Ozaki et al., 2016 give for Si 2p, which we take for the doublet's centre); F 1s at 694.31 eV in HF gas (as given by Beach, 1985); Ti 2p3/2 at 453.8 eV from the Fermi level in titanium (as given by the X-Ray Data Booklet).", "known_errors": "Our lab check was on faces of metals, clean and with atoms or small molecules. r²SCAN missed 19 measured shifts of the substrate's own top atoms by 0.07 eV on average, or 20% of their mean size (RPBE by 0.06 eV and PBEsol by 0.06 eV), and by 0.1 at most, and had the right sign in 15 of the 15 of 0.2 eV or more. It missed 34 binding energies by 0.20 eV on average, or 0.05% (RPBE by 0.26 eV and PBEsol by 0.27 eV), and by 0.7 at most. In a change of those from one species or surface to another it missed by 0.29 eV, or 23% of the changes' mean size. That met our own marks. It had no case like this one, with such a species on this sort of substrate, so these values' errors may be larger. The scale of Ti is set in a metallic crystal, and carries over to other materials less well. On such scales r²SCAN's binding energies of gases were off from measurements by -0.1 to +0.1 eV for Sn, -1.2 to -0.3 eV for Ti, -1.1 to -0.3 eV for Cr, +0.3 to +0.4 eV for Fe and +0.2 to +0.9 eV for Co (at most 0.3%), and no other element was tested. A distance between such a line and another element's has that error too, and shifts between like compounds should be surer. On the molecules by which we chose the PAW files, r²SCAN's shifts differed on average from those of all-electron PySCF, whose whole core relaxes, by 0.18 eV for Si (7%; 6 molecules; 0.11 eV in the final-state part alone), 0.03 eV for F (3%; 8 molecules; 0.01 eV in the final-state part alone) and 0.09 eV for Ti (3%; 3 molecules; 0.10 eV in the final-state part alone). In tests on Al, Cu or Ru, a line moved by 0.02 eV on average and 0.07 at most with the holes twice as far apart, at the same coverage (6 holes, in PBEsol); by 0.01 eV on average and 0.02 at most with a finer k-mesh (6 holes, in PBEsol); by 0.04 eV on average and 0.14 at most with a cutoff of 600 eV and exact projectors (6 holes, in r²SCAN). At the top of a tall species the holes' distance moved one by 0.11 eV. No thicker slab of a metal was tested. No shift of a surface species from a free molecule was checked against measurements, and such a one also has the error of the face's vacuum level. The lines are for this coverage, and include the field of the species in the other cells. In three PBEsol tests outside metals, a quarter of the coverage moved a line by 0.14 to 0.37 eV, or 14 to 27% of the species' change to the vacuum level. A line also depends on its structure: bonds 0.02 Å shorter moved one molecule's Hf 4f by 0.22 eV.", "substrate": {"about": "Its own lines are of a hole in a supercell of 108 atoms of the bulk crystal, at the slab's calculated lattice. The scales' crystals have lattices of their own, so even a pure metal's line can differ a little from the one that sets its scale.", "binding_energy_eV": {"Ti 2p3/2": {"r²SCAN": 453.35, "RPBE": 453.39, "PBEsol": 453.36}, "Si 2p3/2": {"r²SCAN": 98.97, "RPBE": 99.08, "PBEsol": 99.16}}, "clean_face's_work_function_eV": {"r²SCAN": 3.76, "RPBE": 3.66, "PBEsol": 3.84}, "work_function_with_the_species_in_r²SCAN_eV": 4.4}, "lines": [{"line": "Si 2p3/2", "atom": "Si1", "which_is": "Si in SiF4, bonded to 4 F, and to Si of the surface", "atoms_like_it_with_itself": 1, "bond_lengths_ang": {"F": [1.58, 1.6, 1.79, 1.82], "surface Si": [2.37]}, "height_over_the_clean_face's_outermost_heavy_atom_ang": 2.0, "binding_energy_eV": {"r²SCAN": 102.87, "RPBE": 102.69, "PBEsol": 102.65}, "shifts": [{"from": "the substrate's own line", "eV": {"r²SCAN": 3.89, "RPBE": 3.61, "PBEsol": 3.49}, "initial-state_part_in_r²SCAN_eV": 2.51, "final-state_part_in_r²SCAN_eV": 1.38}, {"from": "free SiF4's Si bonded to 4 F", "eV": {"r²SCAN": -5.25, "RPBE": -5.19, "PBEsol": -5.1}, "initial-state_part_in_r²SCAN_eV": -1.34, "final-state_part_in_r²SCAN_eV": -3.91}], "in_r²SCAN": {"bader_charge_without_and_with_the_hole_e": [2.38, 2.16], "species'_gain_of_bader_electrons_with_the_hole": 0.92, "correction_for_the_hole's_images_already_included_eV": -0.02}}, {"line": "F 1s", "atom": "F2", "which_is": "F in SiF4, bonded to Si, and to Ti of the surface", "atoms_like_it_with_itself": 2, "bond_lengths_ang": {"Si": [1.82], "surface Ti": [2.02]}, "height_over_the_clean_face's_outermost_heavy_atom_ang": 1.9, "binding_energy_eV": {"r²SCAN": 685.82, "RPBE": 685.65, "PBEsol": 685.76}, "shifts": [{"from": "free SiF4's F bonded to Si", "eV": {"r²SCAN": -4.99, "RPBE": -5.03, "PBEsol": -4.93}, "initial-state_part_in_r²SCAN_eV": -1.24, "final-state_part_in_r²SCAN_eV": -3.75}], "in_r²SCAN": {"bader_charge_without_and_with_the_hole_e": [-0.83, -0.08], "species'_gain_of_bader_electrons_with_the_hole": 0.61, "correction_for_the_hole's_images_already_included_eV": -0.02}}, {"line": "F 1s", "atom": "F3", "which_is": "F in SiF4, bonded to Si", "atoms_like_it_with_itself": 2, "bond_lengths_ang": {"Si": [1.58]}, "height_over_the_clean_face's_outermost_heavy_atom_ang": 3.3, "binding_energy_eV": {"r²SCAN": 686.51, "RPBE": 686.36, "PBEsol": 686.4}, "shifts": [{"from": "free SiF4's F bonded to Si", "eV": {"r²SCAN": -4.3, "RPBE": -4.33, "PBEsol": -4.29}, "initial-state_part_in_r²SCAN_eV": -1.71, "final-state_part_in_r²SCAN_eV": -2.59}], "in_r²SCAN": {"bader_charge_without_and_with_the_hole_e": [-0.83, -0.04], "species'_gain_of_bader_electrons_with_the_hole": 0.65, "correction_for_the_hole's_images_already_included_eV": -0.08}}, {"line": "Ti 2p3/2", "atom": "Ti4", "which_is": "surface Ti bonded to 7 Si, and to F of the species", "atoms_like_it_with_itself": 1, "bond_lengths_ang": {"Si": "2.58 to 2.88", "species F": [2.02]}, "height_over_the_clean_face's_outermost_heavy_atom_ang": 0.0, "binding_energy_eV": {"r²SCAN": 454.13, "RPBE": 454.11, "PBEsol": 454.09}, "shifts": [{"from": "the substrate's own line", "eV": {"r²SCAN": 0.77, "RPBE": 0.72, "PBEsol": 0.73}, "initial-state_part_in_r²SCAN_eV": 1.15, "final-state_part_in_r²SCAN_eV": -0.38}], "in_r²SCAN": {"bader_charge_without_and_with_the_hole_e": [1.35, 0.95], "correction_for_the_hole's_images_already_included_eV": 0.0}}, {"line": "Si 2p3/2", "atom": "Si5", "which_is": "surface Si bonded to 2 Si and 4 Ti, and to Si of the species", "atoms_like_it_with_itself": 1, "bond_lengths_ang": {"Si": [2.41, 2.55], "Ti": [2.57, 2.68, 2.69, 3.06], "species Si": [2.37]}, "height_over_the_clean_face's_outermost_heavy_atom_ang": -0.1, "binding_energy_eV": {"r²SCAN": 99.11, "RPBE": 99.21, "PBEsol": 99.31}, "shifts": [{"from": "the substrate's own line", "eV": {"r²SCAN": 0.13, "RPBE": 0.13, "PBEsol": 0.15}, "initial-state_part_in_r²SCAN_eV": 0.15, "final-state_part_in_r²SCAN_eV": -0.02}], "in_r²SCAN": {"bader_charge_without_and_with_the_hole_e": [-0.44, -1.35], "correction_for_the_hole's_images_already_included_eV": 0.0}}, {"line": "Ti 2p3/2", "atom": "Ti6", "which_is": "surface Ti bonded to 8 Si, and to F of the species", "atoms_like_it_with_itself": 1, "bond_lengths_ang": {"Si": "2.59 to 3.06", "species F": [2.06]}, "height_over_the_clean_face's_outermost_heavy_atom_ang": 0.1, "binding_energy_eV": {"r²SCAN": 454.21, "RPBE": 454.18, "PBEsol": 454.15}, "shifts": [{"from": "the substrate's own line", "eV": {"r²SCAN": 0.85, "RPBE": 0.79, "PBEsol": 0.79}, "initial-state_part_in_r²SCAN_eV": 1.26, "final-state_part_in_r²SCAN_eV": -0.41}], "in_r²SCAN": {"bader_charge_without_and_with_the_hole_e": [1.37, 0.98], "correction_for_the_hole's_images_already_included_eV": 0.0}}], "agreement_of_the_functionals": {"shifts_whose_sign_they_agree_on": 7, "shifts_whose_sign_they_disagree_on": 0, "their_mean_span": "0.12 eV, or 4% of the shifts' mean size"}, "clean_face's_top_atoms'_binding_energies_in_r²SCAN_eV": ["Si bonded to 2 Si and 4 Ti, 0.1 Å deep: 99.04", "Ti bonded to 8 Si, 0.1 Å deep: 453.74", "Ti bonded to 10 Si, 2.2 Å deep: 453.35", "Ti bonded to 10 Si, 2.1 Å deep: 453.68", "Si bonded to 2 Si and 5 Ti, 2.2 Å deep: 99.11"], "structure": {"about": "In Å, with z along the outward normal. The atoms with lines are numbered, and the rest of the species and the slab's nearest atoms follow.", "cell_ang": [[12.547, 0.0, 0.0], [-1.763, 12.492, 0.0], [0.0, 0.0, 20.0]], "atoms": ["Si1 0.00 0.00 0.00", "F2 0.10 1.82 -0.06", "F3 0.95 -0.08 1.26", "Ti4 0.25 2.50 -1.96", "Si5 1.12 -0.04 -2.09", "Ti6 -0.71 -2.49 -1.94", "F -1.52 0.16 0.44", "F -0.22 -1.77 -0.07", "Si 0.58 1.09 -4.14", "Si 2.96 1.72 -2.13", "Ti 1.52 -1.58 -4.11", "Si -0.31 3.69 -4.17", "Si -0.25 -3.73 -4.16", "Si -2.52 -0.70 -2.43", "Si 1.95 4.50 -2.08", "Si -1.07 -1.15 -4.21", "Ti 3.69 -0.81 -2.13", "Si -3.33 -2.64 -1.36", "Si -0.66 5.03 -2.07", "Si -2.37 -4.63 -2.06", "Si 0.23 -5.03 -2.03", "Si 2.11 -3.06 -2.12", "Si -2.59 2.98 -2.12", "Si 3.27 0.53 -4.23", "Ti 2.41 3.12 -4.20", "Ti -2.99 -3.12 -4.10", "Ti -2.07 1.55 -4.13"]}, "run_times": ["the ground state of a slab in VASP, in PBEsol and then RPBE and then r²SCAN (101 atoms): 2,691 s on 16 vCPUs (AMD EPYC).", "a core hole of a slab in VASP, in PBEsol and then RPBE and then r²SCAN, 6 runs (101 atoms): 2,697 to 4,933 s each on 16 vCPUs (AMD EPYC, Intel Xeon)."]}